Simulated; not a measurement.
{"formula": "Th3Si2", "space_group": "P4/mbm", "property": "surface energy and work function", "of": {"face": "(1 0 0)", "termination": "Th, with Si at 0.54 Å beneath it as cut"}, "method": {"name": "r²SCAN on a slab", "program": "dft", "known_error": "In our r²SCAN tests, work functions were 0.2 eV too low on average and up to 0.7 (37 faces of 16 crystals), and five elements' mean surface energies within 21% of measurement; compounds' are untested."}, "notes": ["The surface stress is rough: in our test on one face of a metal, it went from 0.8 to 1.9 N/m with the mesh and the thickness.", "The cut breaks 18.3 Th–Si (3.10 to 3.17 Å) and 12.2 Th–Th (3.56 Å) bonds per nm², for the two new faces together.", "The slab is bare and stoichiometric. A learned potential (PET-OMat) chose its cut and starting positions, from which r²SCAN relaxed it. A reconstruction may have been missed, and no other thickness was tried.", "The values leave out spin–orbit coupling."], "structure": {"cell": {"a": 7.856, "c": 4.167}, "sites": [["Th", "2a", 0, 0, 0], ["Th", "4h", 0.1807, 0.6807, 0.5], ["Si", "4g", 0.3877, 0.8877, 0]], "relaxed_in": "r²SCAN", "starting_structure": "a calculated one from the Materials Project", "slab": {"atoms": 20, "thickness_A": 15.7, "surface_cell": {"a": 4.17, "b": 7.86, "gamma": 90.0}}}, "values": {"surface_energy_J_per_m2": 1.52, "work_function_eV": 2.92, "tensile_surface_stress_averaged_over_directions_N_per_m": 0.8, "outer_atoms_move_out_from_slab_middle_A": {"Th": -0.18}}, "ground_state": {"method": "r²SCAN", "program": "dft", "energy_above_hull_meV_per_atom": 0, "magnetic_order": "none"}, "notes_on_the_results": {"notes": ["Another cut of this face gives 1.47 J/m²."]}, "run_times": {"this_property": ["The learned potential PET-OMat, first guess at the structure, which DFT may not use (10 atoms): 8 s on 4 vCPUs (AMD EPYC).", "The learned potential PET-OMat, screening and relaxations of candidate slabs, 3 runs (at most 112 atoms): from 35 s (1 face) to 2.5 min (11 faces) on 16 vCPUs (AMD EPYC), summing to 3.8 min.", "r²SCAN relaxation in a fixed cell (40 atoms, 20 k-points, cell with vacuum, 5 steps): 5 s on one H100 GPU.", "r²SCAN single point, 4 runs: from 32 s (10 atoms, 780 k-points) to 2.8 min (40 atoms, 35 k-points, cell with vacuum) on 4 vCPUs, summing to 5.0 min.", "r²SCAN relaxation in a fixed cell, 4 runs (cell with vacuum, 5 steps): from 32 s (20 atoms, 45 k-points) to 70 s (30 atoms, 36 k-points) on 16 vCPUs (AMD EPYC), summing to 3.7 min.", "r²SCAN single point, 5 runs: from 26 s (20 atoms, 468 k-points) to 58 s (40 atoms, 52 k-points, cell with vacuum) on 16 vCPUs (AMD EPYC), summing to 3.7 min.", "Together these used 3.3 vCPU-hours and 5 s of an H100.", "These runs were for 5 cuts of its faces together."]}}